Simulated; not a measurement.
{"formula": "Sc4AuC2Sb", "space_group": "P-6m2", "property": "a calculation that gave no result", "of": {"calculation": "magnetocrystalline anisotropy", "settings": {"functional": "r2SCAN", "self-consistent": false}}, "method": {"name": "magnetocrystalline anisotropy, for the crystal as relaxed in r²SCAN", "program": "dft"}, "notes": ["The remaining notes are on the crystal's structure and ground state.", "r²SCAN can give a metal moments that are too large, or that the real one lacks, and can choose the wrong order."], "caution": "The crystal's structure or ground state is in some doubt; see the notes after the results.", "structure": {"cell": {"a": 3.409, "c": 13.816}, "sites": [["Sc", "2g", 0, 0, 0.3276], ["Sc", "2h", "1/3", "2/3", 0.1537], ["Au", "1a", 0, 0, 0], ["C", "2i", "2/3", "1/3", 0.2428], ["Sb", "1d", "1/3", "2/3", 0.5]], "relaxed_in": "r²SCAN", "starting_structure": "a calculated one from the Open Quantum Materials Database"}, "ground_state": {"method": "r²SCAN", "program": "dft", "energy_above_hull_meV_per_atom": 34, "magnetic_order": "ferromagnetic", "kind_of_order_is_decided_in_this_method": false}, "notes_on_the_results": {"notes": ["The anisotropy is not settled, since the spins' response to spin–orbit coupling could not be solved.", "The remaining notes are on the crystal's structure and ground state.", "The magnetic order is undecided, since a rougher run with opposed spins, which are slight within the atomic spheres, ended near or below parallel spins and wasn't followed up."]}, "run_times": {"this_calculation": ["r²SCAN single point with force-theorem magnetic anisotropy, stopped by an error (8 atoms, 363 k-points, spin-polarised): 25 s on 16 vCPUs (AMD EPYC)."]}}